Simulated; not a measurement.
{"formula": "C4H8N2O2", "space_group": "Pbca", "property": "relaxed structure and formation energy", "method": {"name": "r²SCAN+rVV10", "program": "dft", "known_error": "On molecular and organic crystals with hydrogen in our tests, none with a Hubbard U, it put 14 formation energies 0.1 eV per atom below their measured enthalpies, and made volumes 5% too small, on average. Its competing phases and elements may have used any of our builds. Put on one zero, their energies agreed within 0.13 meV per atom in nine of ten, but about one magnetic run in fifty ended in another state."}, "notes": ["The hull is built from a list of measured and predicted phases of these elements, in the same method. Most of those were relaxed by a learned potential and then loosely by DFT, which in a few left the potential's cell as it was.", "The formation energy leaves out zero-point energy, which matters with so much hydrogen, and in our tests those of compounds rich in N–H bonds lay 0.06 to 0.19 eV per atom below their measured enthalpies.", "The cohesive energy is relative to free atoms, and not to free molecules.", "An organic compound can lie far above the hull and still keep, since its bonds change only over high barriers.", "The groups are judged by their atoms' distances, and leave out bonds to metals.", "A label such as C1 counts that element's sites, in the structure's order.", "The formation energy is relative to graphite, H₂ molecules, O₂ molecules and N₂ molecules.", "In a crystal of molecules, the gap in r²SCAN+rVV10 was typically 35 to 45% narrower than by G₀W₀ in our tests."], "structure": {"cell": {"a": 6.482, "b": 9.266, "c": 8.658}, "sites": [["C", "8c", 0.0074, 0.1931, 0.2385], ["C", "8c", 0.101, 0.018, 0.0417], ["H", "8c", 0.0245, 0.7072, 0.1375], ["H", "8c", 0.0482, 0.5228, 0.7786], ["H", "8c", 0.1799, 0.1063, 0.9826], ["H", "8c", 0.203, 0.5758, 0.5421], ["O", "8c", 0.0039, 0.7054, 0.8548], ["N", "8c", 0.0622, 0.0595, 0.2003]], "relaxed_in": "r²SCAN+rVV10", "before_relaxation": {"source": "a measured one from the Crystallography Open Database", "space_group": "Pbca", "cell": {"a": 6.671, "b": 9.316, "c": 8.714}, "sites": [["C", "8c", 0.0056, 0.1924, 0.2363], ["C", "8c", 0.0967, 0.0176, 0.0425], ["H", "8c", 0.0256, 0.711, 0.1616], ["H", "8c", 0.0444, 0.5035, 0.7675], ["H", "8c", 0.1659, 0.0948, 0.9898], ["H", "8c", 0.1835, 0.5659, 0.5425], ["O", "8c", 0.0026, 0.7069, 0.855], ["N", "8c", 0.0555, 0.0603, 0.1993]]}}, "values": {"formation_energy_eV_per_atom": -0.407, "energy_above_hull_meV_per_atom": 139, "cohesive_energy_eV_per_atom": 4.46, "band_gap_eV": 4.93, "gap_is_direct": true, "least_direct_gap_eV": 4.93, "density_g_per_cm3": 1.48, "volume_Å3_per_atom": 8.13, "magnetic_order": "none", "covalent_groups_of_non_metals_per_formula_unit": {"C4H8N2O2": 1}, "dimensions_of_bonding": 0, "is_polar": false, "nearest_neighbours_Å": {"H–N": 1.02, "C–H": 1.09, "C–O": 1.24}, "neighbours": {"C1": "1 H at 1.10 Å, 1 O at 1.24 Å and 1 N at 1.33 Å (O–C–N 124°)", "C2": "2 H at 1.09 Å (108° apart), 1 N at 1.45 Å and 1 C at 1.53 Å (N–C–C 111°)", "H1, H3 and H4": "1 C at 1.09 to 1.10 Å", "H2": "1 N at 1.02 Å, facing 1 O at 1.84 Å (N–H···O 159°)", "O": "1 C at 1.24 Å", "N": "1 H at 1.02 Å and 2 C at 1.33 and 1.45 Å (C–N–C 122°)"}, "lowest_mixture_of_other_formulas": [{"formula": "NH3·H2O", "space_group": "Pbca", "share_of_atoms": 0.438, "formation_energy_eV_per_atom": -0.675}, {"formula": "NH4CH2O2N", "space_group": "Ibam", "share_of_atoms": 0.344, "formation_energy_eV_per_atom": -0.731, "structure_is_from": "the Materials Project"}, {"formula": "C", "share_of_atoms": 0.219}], "energy_above_that_mixture_meV_per_atom": 139}, "measured": ["Measured at 113 K: a = 6.671 Å, b = 9.316 Å and c = 8.714 Å (Yang et al., Acta Crystallographica E, 2008; COD 2220142). The relaxed volume is 4.0% smaller. In the measured cell, the relaxed fractional coordinates put every atom but H within 0.05 Å of its measured place, and every H within 0.22 Å. A measured place of H is often rough, above all where it was found with X-rays, which hardly see H and put it too near the atom that it is bonded to.", "Measured: volume 8.46 Å³/atom (113 K, diffraction)."], "notes_on_the_results": {"notes": ["DFT reaches this structure both by itself and after a learned potential has taken the relaxation's first steps. No distortion of lower symmetry was looked for, except any that an order of spins or orbitals brings, so the crystal may be unstable against one.", "The strongest bonds, judged by their lengths, form separate C₄H₈O₂N₂ groups, and the shortest contact between those is H–O at 1.84 Å. Between atoms other than H it is O–N at 2.82 Å.", "Another structure of this formula, a measured one (COD 2011375) in space group Pnma, made of separate C₄H₈O₂N₂ molecules whose atoms are bonded differently, lies 57 meV per atom below the crystal. That structure has a formation energy of −0.464 eV per atom and 8.8 Å³ per atom, and is listed with 64 atoms in its primitive cell. On its own mesh of k-points, that structure's gap is 4.6 eV in r²SCAN+rVV10.", "The relaxed crystal is itself among the listed phases, and the Materials Project or the COD lists a sample in its space group.", "No moments survive from a start with parallel spins.", "The band gap is direct, at Γ."]}, "run_times": {"relaxation_and_ground_state": ["The learned potential PET-MAD, first guess at the structure, which DFT may not use (64 atoms): 24 s on 4 vCPUs (AMD EPYC).", "r²SCAN+rVV10 single point, 2 runs (64 atoms, spin-polarised): 11 s (16 k-points) and 12 s (24 k-points) on 16 vCPUs (AMD EPYC).", "r²SCAN+rVV10 relaxation, 4 runs (64 atoms): from 13 s (3×3×3 k-mesh, 6 steps) to 28 s (16 k-points, 14 steps) on 16 vCPUs (AMD EPYC), summing to 75 s.", "r²SCAN+rVV10 single point with band energies, 2 runs (64 atoms, 24 k-points): 7 s (bands at 4 k-points) and 16 s (bands at 57 k-points) on 16 vCPUs (AMD EPYC).", "Together these used 34 vCPU-minutes."]}}